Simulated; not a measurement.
{"reaction": "[MoOF₄(H₂O)]⁻ + H⁺ + e⁻ ⇌ [MoF₄(OH)(H₂O)]⁻", "what": "Reduction of Mo(V) with 4 × fluoride, at a net charge of −1, to Mo(IV), with a proton for each electron", "ligand": {"name": "fluoride", "as_a_neutral_molecule": "HF", "SMILES_without_its_movable_protons,_and_with_its_donors_numbered": "[F-:1]"}, "about": "An equilibrium in water at 25 °C and infinite dilution, of the sort that decides what wet etches, cleans and polishes dissolve and keep in solution. A complex here has one central atom, and is given in its lowest form found, with whatever number of bound waters that has. Ions and ligands are crossed to fill series, so many of these species would really precipitate, polymerise or react further, or form too slowly to be seen, and none of that is considered.", "series": ["Reduction of M(V) with 4 × fluoride, at a net charge of −1, to M(IV), with a proton for each electron", "Reduction of Mo(V) with 4 × L, at a net charge of −1, to Mo(IV), with a proton for each electron", "Reduction of Mo(V) with n × fluoride, at a net charge of −1, to Mo(IV), with a proton for each electron", "Reduction of Mo(V) with 4 × fluoride, at a net charge of q, to Mo(IV), with a proton for each electron"], "method": {"solvent": "There are two models of the water, both inside a continuum. The fuller one gives each solute 12 explicit outer waters, beyond any that are bound to its centre. The other has no outer waters. The continuum has no hydrogen bonds, and hydrates small or highly charged ions too weakly, so without outer waters a reaction that neutralises charge is often too favourable by many powers of ten.", "structures": "The learned potential OrbMol-v2, with a cheap continuum and corrections from DFT, searched the number of bound waters, the donors, the protons' places, the shape and the conformation. The lowest forms were then relaxed in B3LYP-D4 by PySCF, in C-PCM water with SMD's radii, with def2-SVP on H to F, def2-TZVP on heavier atoms (less the main groups' f functions), and diffuse functions on N, chalcogens and halogens. They were ranked by their free energy in ωB97M-V, the main method, less 8 kJ/mol for each bound water, which is our estimate of its gain from outer waters. The lowest was given outer waters, as were any close second and any likely form with one or two more bound waters, which may last only among outer ones. The lowest of those was then taken, by that method and the potential's vibrations, or by DFT's own where those were in doubt. It's used in every method. The model with no outer waters uses the form from which that cluster was begun, which needn't be its own lowest. Except under its clusters, a species is described below as it is with no outer waters.", "outer_waters": "The learned potential searched about 250 arrangements of the outer waters on that form, and B3LYP-D4 relaxed the whole of the likeliest cluster in which the solute keeps its protons and ligands. Its vibrations are from one-sided differences of DFT's forces, less the potential's estimate of their anharmonic error. A solute X has the chemical potential of X(H₂O)₁₂, less that of (H₂O)₁₂ at a twelfth of the liquid's concentration. One minimum so stands for the liquid's many arrangements. Bound waters may come off as it relaxes, which leaves more than 12 outer ones, and those further ones are subtracted at water's own chemical potential. The solute's conformation isn't searched again among the waters, so it may keep an inner hydrogen bond that they would really open. A free ligand, or an ion with only water's ligands, usually has the mean of two or three independent searches. Any CCSD(T) value with outer waters is ωB97M-V's, plus what CCSD(T) changes in the reaction without them, in which each proton is for this counted as H₃O⁺ less H₂O. There is none if a species has another form among the waters.", "free_energies": "All methods share the terms for nuclear motion: a rigid rotor with B3LYP-D4's unscaled harmonic vibrations, from differences of its forces, with Grimme's free-rotor entropy for modes under about 100 cm⁻¹. Small imaginary wavenumbers, which waters' nearly free turns often give, count as real. The terms include the spin's multiplicity and the symmetry number, which for a complex and its clusters is that of its donors on the nearest ideal polyhedron, halved if it's chiral and its ligand isn't. A linear complex has the whole molecule's, if that is larger. Other forms, conformers and orbital degeneracy aren't counted. Solutes are at 1 mol/L, and water is the pure liquid.", "stand_ins": "So it searched again, with a closed-shell element standing in for the centre, for the forms and outer waters of [MoOF₄(H₂O)]⁻, and for the forms and outer waters of [MoF₄(OH)(H₂O)]⁻. DFT relaxed both results with the real element, and the second was taken if it was clearly lower or a new form.", "energies": "Final energies are single points by PySCF, in the def2-TZVPD basis with density fitting, in SMD's continuum of water at 25 °C, with SMD18's radii for Br and I and at least 2 Å for each metal. Elements past Kr have def2's scalar-relativistic core potentials, and there is no other relativity, no spin–orbit coupling and no counterpoise correction. The second continuum is C-PCM, with 1.2 times the van der Waals radii (1.32 Å for H, and at least 2.4 Å for metals) and no surface tensions. The values in a vacuum are on the same structures. There most ions with two or more negative charges don't bind their last electrons, which only the basis holds in. Open shells are unrestricted. Several fillings of the centre's open shell were tried where its levels lie close.", "water": "With outer waters, a water molecule's chemical potential is the step from (H₂O)₁₂ to (H₂O)₁₃, by the means of about 16 searches of each. Without them, it's that of one molecule in the continuum, at 55.34 mol/L.", "electrons": "The electron is at the standard hydrogen electrode, with H₂ gas at 1 bar calculated in the same method.", "properties": "Charges, spins and Wiberg's bond orders are of ωB97M-V's orbitals in SMD, in intrinsic atomic orbitals that are built on the free atoms' Hartree–Fock orbitals. The frontier levels are that calculation's too, where the lowest empty one is often a diffuse state, and the dipole is about the centre of mass.", "tests": "Of 464 species that were searched again with twice the starts, 13 came out over 14 kJ/mol lower with outer waters, which is 2.5 powers of ten in a constant, and 13 as much higher. The largest fall was 25 kJ/mol. Of 925 searches of outer waters on ions that had several, 1 ended over 25 kJ/mol above their middle one, or the lower of two. Such a stray is left out, but wouldn't be noticed in a complex with a ligand, which nearly always has only one. In 189 reactions with no outer waters, ωB97M-V/def2-QZVPPD was 2.9 kJ/mol from the main method on average (4.2% of their free energies' mean size). In 189 reactions with no outer waters, ωB97M-V by Psi4 was 0.9 kJ/mol from the main method on average (1.3% of their free energies' mean size).", "runs": "The runs below include those on rival forms, whose warnings needn't apply to the forms that are used."}, "results": [{"model": "with 12 outer waters", "equation": "[MoOF₄(H₂O)]⁻ + H⁺ + e⁻ ⇌ [MoF₄(OH)(H₂O)]⁻", "known_error": "Against 76 potentials that were measured, or follow from measured constants, ωB97M-V's values with 12 outer waters were 0.20 V off on average (34% of their mean size), with a mean error of +0.12. The other methods' average misses were: PBE0-D3(BJ) 0.19, r²SCAN-D4 0.31, CCSD(T) 0.08 (on 12). Between like-charged cases that differ only in the ion or the ligand, the 104 changes were off by 35% of their measured mean size, and 96% of the 83 of 0.2 V or more had the right sign. Within one oxidation state, the 46 changes were off by 14% of their measured mean size, and 100% of the 35 of 0.2 V or more had the right sign. The check of ωB97M-V, whose marks were 0.3 V, 50% and 85%, was passed. For the 6 with this case's charges, the mean error was +0.17, with a standard deviation of 0.39. Too few have this ion or this ligand to give an error for those.", "scatter": "Independent searches of one solute's outer waters scatter by about 6 kJ/mol, which here is a standard deviation of about 0.08 in the value.", "standard potential against the hydrogen electrode, in V": {"ωB97M-V": -0.21, "PBE0-D3(BJ)": -0.24, "r²SCAN-D4": -0.53}, "agreement": "The 3 methods agree in sign, and span 0.32, or 152% of ωB97M-V's value. They share the structures and the model of the water, whose errors aren't in that spread."}, {"model": "with no outer waters", "equation": "[MoOF₄(H₂O)]⁻ + H⁺ + e⁻ ⇌ [MoF₄(OH)(H₂O)]⁻", "known_error": "Against 76 potentials that were measured, or follow from measured constants, ωB97M-V's values with no outer waters were 0.47 V off on average (83% of their mean size), with a mean error of +0.43. The other methods' average misses were: PBE0-D3(BJ) 0.36, r²SCAN-D4 0.27, LC-ωPBE-D3(BJ) 0.44, CCSD(T) 0.29 (on 12). Between like-charged cases that differ only in the ion or the ligand, the 104 changes were off by 29% of their measured mean size, and 99% of the 83 of 0.2 V or more had the right sign. Within one oxidation state, the 46 changes were off by 18% of their measured mean size, and 100% of the 35 of 0.2 V or more had the right sign. The check of ωB97M-V, whose marks were 0.3 V, 50% and 85%, was missed. For the 6 with this case's charges, the mean error was +0.29, with a standard deviation of 0.45. Too few have this ion or this ligand to give an error for those.", "standard potential against the hydrogen electrode, in V": {"ωB97M-V": -0.34, "PBE0-D3(BJ)": -0.42, "r²SCAN-D4": -0.7, "LC-ωPBE-D3(BJ)": -0.27}, "agreement": "The 4 methods agree in sign, and span 0.43, or 126% of ωB97M-V's value. They share the structures and the model of the water, whose errors aren't in that spread.", "in_another_continuum": {"ωB97M-V in C-PCM": -0.4}}], "change_per_unit_of_pH_V": -0.059, "free_energy's_parts_kJ_per_mol, with H₂ as the reductant": {"ωB97M-V energy in a vacuum": 90.1, "ωB97M-V SMD solvation": -82.4, "B3LYP-D4 nuclear motion, with spin and symmetry": 24.7, "total with no outer waters": 32.4, "ωB97M-V change to the model with outer waters": -12.1, "total with 12 outer waters": 20.3}, "species": [{"species": "[MoOF₄(H₂O)]⁻", "spin": "doublet", "spins_tried": ["doublet"], "ωB97M-V_⟨S²⟩": 0.756, "coordination_number": 6, "shape": "distorted octahedral", "opposite_each_other": ["F and F", "F and F", "H₂O and O"], "bonds_to_the_centre": [{"donor": "F", "B3LYP-D4_lengths_Å": [1.949, 1.949, 1.952, 1.955], "ωB97M-V_bond_orders": [0.55, 0.55, 0.55, 0.54]}, {"donor": "O", "B3LYP-D4_lengths_Å": [1.675], "ωB97M-V_bond_orders": [1.93]}, {"donor": "H₂O", "B3LYP-D4_lengths_Å": [2.432], "ωB97M-V_bond_orders": [0.15]}], "ωB97M-V_charges_e": {"Mo": 1.94, "F, on average": -0.62, "H₂O": 0.1, "O": -0.56}, "ωB97M-V_spin_on_the_centre": 0.93, "most_positive_proton": {"on": "O", "ωB97M-V_charge_e": 0.428, "B3LYP-D4_bond_length_Å": 0.971}, "ωB97M-V_levels_eV": {"highest filled": -8.542, "lowest empty": 0.509}, "ωB97M-V_dipole_D": 5.07, "ωB97M-V_SMD_solvation_energy_kJ_per_mol": -265.9, "B3LYP-D4_zero_point_energy_kJ_per_mol": 91.5, "symmetry_number": 4, "searched": {"relaxations by the learned potential": 528, "constitutions ranked by DFT": 13, "forms that DFT began to relax": 16}, "other_forms": [{"form": "[MoOF₄]⁻", "spin": "doublet", "shape": "square pyramidal", "donors": {"F": 4, "O": 1}, "free_energy_above_it_with_no_outer_waters_kJ_per_mol": {"ωB97M-V": 5.0, "PBE0-D3(BJ)": -1.9, "r²SCAN-D4": 4.8, "LC-ωPBE-D3(BJ)": 0.7}}], "B3LYP-D4_harmonic_wavenumbers_cm⁻¹": "41 121 138 141 190 198 218 223 243 264 273 412 496 526 534 550 563 1006 1578 3757 3831", "B3LYP-D4_atoms_Å": "Mo 0.000 0.000 0.000; F -1.770 -0.365 -0.744; F -0.881 1.104 1.343; F 1.633 1.002 0.374; F 0.730 -0.346 -1.774; O -0.431 2.076 -1.192; O 0.298 -1.431 0.818; H -1.256 2.526 -0.945; H -0.475 1.978 -2.157", "its_clusters_with_outer_waters": [{"hydrogen_bonds_given_to_the_outer_waters": 2, "hydrogen_bonds_taken_from_them": 6, "ωB97M-V_charge_on_them_e": -0.09, "B3LYP-D4_bonds_to_the_centre_Å": {"F": [1.955, 1.957, 1.957, 2.007], "O": [1.672], "H₂O": [2.266]}, "ωB97M-V_chemical_potential_less_that_with_no_outer_waters_kJ_per_mol": -6.7}], "the_first_cluster's_B3LYP-D4_atoms_Å": "Mo 0.000 0.000 0.000; F -1.954 -0.018 0.092; F 0.017 0.827 1.829; F 1.818 0.660 -0.288; F -0.122 -0.276 -1.934; O -0.478 2.139 -0.576; O 0.329 -1.559 0.507; H -1.276 2.596 -0.189; H 0.192 2.845 -0.762; O -2.573 3.356 0.569; H -2.510 2.921 1.451; H -3.433 3.030 0.194; O -4.914 2.257 -0.297; H -4.571 1.629 -0.977; H -4.971 1.714 0.523; O -4.740 0.759 2.053; H -3.893 1.101 2.419; H -5.401 0.935 2.739; O -2.299 1.843 2.862; H -1.464 1.399 2.605; H -2.143 2.216 3.743; O 1.238 4.209 -0.980; H 1.233 4.682 -1.826; H 0.928 4.858 -0.289; O -3.745 0.377 -1.967; H -3.126 0.747 -2.636; H -3.148 0.116 -1.238; O 3.150 2.900 0.564; H 2.827 2.004 0.340; H 2.660 3.463 -0.074; O 0.483 5.672 1.143; H -0.491 5.826 1.132; H 0.626 4.889 1.726; O 1.211 3.362 2.517; H 1.977 3.216 1.913; H 0.635 2.601 2.327; O -2.269 6.015 1.030; H -2.520 6.509 0.235; H -2.466 5.066 0.817; O 2.317 0.149 3.289; H 1.506 0.383 2.799; H 2.681 1.005 3.559; O -1.664 1.248 -3.637; H -1.034 0.759 -3.068; H -1.476 2.182 -3.459"}, {"species": "[MoF₄(OH)(H₂O)]⁻", "spin": "triplet", "spins_tried": ["triplet", "singlet"], "ωB97M-V_⟨S²⟩": 2.007, "coordination_number": 6, "shape": "octahedral", "opposite_each_other": ["F and F", "F and H₂O", "F and OH"], "bonds_to_the_centre": [{"donor": "F", "B3LYP-D4_lengths_Å": [1.957, 1.957, 1.985, 1.988], "ωB97M-V_bond_orders": [0.57, 0.57, 0.53, 0.51]}, {"donor": "OH", "B3LYP-D4_lengths_Å": [1.933], "ωB97M-V_bond_orders": [0.82]}, {"donor": "H₂O", "B3LYP-D4_lengths_Å": [2.199], "ωB97M-V_bond_orders": [0.29]}], "ωB97M-V_charges_e": {"Mo": 1.84, "F, on average": -0.64, "OH": -0.45, "H₂O": 0.18}, "ωB97M-V_spin_on_the_centre": 1.81, "most_positive_proton": {"on": "O", "ωB97M-V_charge_e": 0.443, "B3LYP-D4_bond_length_Å": 0.973}, "ωB97M-V_levels_eV": {"highest filled": -8.326, "lowest empty": 0.063}, "ωB97M-V_dipole_D": 12.6, "ωB97M-V_SMD_solvation_energy_kJ_per_mol": -348.3, "B3LYP-D4_zero_point_energy_kJ_per_mol": 119.1, "symmetry_number": 1, "searched": {"relaxations by the learned potential": 704, "constitutions ranked by DFT": 22, "forms that DFT began to relax": 39}, "B3LYP-D4_harmonic_wavenumbers_cm⁻¹": "87 134 145 149 162 174 199 213 237 257 363 370 457 473 498 509 525 620 703 760 1600 3729 3744 3799", "B3LYP-D4_atoms_Å": "Mo 0.000 0.000 0.000; F -1.079 1.449 -0.828; F 0.034 0.972 1.731; F -1.712 -0.840 0.439; F 1.564 0.980 -0.652; O 1.050 -1.412 0.800; O -0.052 -1.062 -1.925; H 1.271 -2.169 0.231; H 0.805 -1.237 -2.350; H -0.533 -1.908 -1.940", "its_clusters_with_outer_waters": [{"hydrogen_bonds_given_to_the_outer_waters": 3, "hydrogen_bonds_taken_from_them": 6, "ωB97M-V_charge_on_them_e": -0.08, "B3LYP-D4_bonds_to_the_centre_Å": {"F": [1.936, 1.998, 1.998, 2.007], "OH": [1.933], "H₂O": [2.13]}, "ωB97M-V_chemical_potential_less_that_with_no_outer_waters_kJ_per_mol": -18.8}], "the_first_cluster's_B3LYP-D4_atoms_Å": "Mo 0.000 0.000 0.000; F -0.536 1.765 -0.768; F 0.225 0.896 1.782; F -1.873 -0.350 0.337; F 1.851 0.572 -0.488; O 0.648 -1.656 0.758; O -0.295 -0.913 -1.902; H 1.198 -2.248 0.187; H 0.526 -1.267 -2.358; H -0.955 -1.670 -1.900; O 2.545 -3.037 -0.689; H 2.869 -3.922 -0.464; H 3.210 -2.390 -0.326; O 4.022 -0.984 0.232; H 3.313 -0.350 0.001; H 4.010 -1.015 1.217; O 1.883 -1.887 -3.072; H 2.207 -2.420 -2.308; H 2.420 -1.055 -3.079; O -1.444 -3.550 0.828; H -0.717 -2.895 0.913; H -1.021 -4.411 0.972; O 0.316 -1.501 -5.321; H 0.885 -1.826 -4.590; H 0.718 -1.850 -6.131; O 2.909 0.650 -3.035; H 2.532 0.771 -2.141; H 2.196 0.939 -3.658; O 3.781 -1.004 2.988; H 2.959 -1.521 3.193; H 4.454 -1.299 3.619; O 0.895 1.215 -4.829; H 0.127 1.560 -4.313; H 0.648 0.293 -5.067; O -2.016 -2.922 -1.780; H -1.847 -3.258 -0.864; H -1.770 -3.651 -2.370; O 1.368 -2.190 3.310; H 1.054 -2.015 2.385; H 1.362 -3.155 3.400; O -1.205 2.225 -3.326; H -0.984 2.043 -2.384; H -2.013 1.717 -3.493; O 2.636 1.579 2.854; H 3.098 0.720 2.948; H 1.770 1.344 2.458"}], "run_times": ["a search by a learned potential (OrbMol-v2, with a cheap continuum), with single points by B3LYP-D4 in C-PCM water in PySCF, 2 runs (3 to 9 atoms): 18 to 113 s each on 8 vCPUs (AMD EPYC).", "relaxation of the likeliest forms by B3LYP-D4 in C-PCM water, in PySCF, 5 runs (9 to 13 atoms): 224 to 518 s each on 8 vCPUs (AMD EPYC).", "a search by a learned potential (OrbMol-v2, with a cheap continuum), with single points and forces by B3LYP-D4 in C-PCM water in PySCF, 3 runs (9 to 13 atoms): 69 to 161 s each on 8 vCPUs (AMD EPYC).", "a search by a learned potential (OrbMol-v2, with a cheap continuum and a closed-shell stand-in for the centre), with single points and forces by B3LYP-D4 in C-PCM water in PySCF, 3 runs (10 to 12 atoms): 81 to 123 s each on 8 vCPUs (AMD EPYC, Intel Xeon).", "relaxation of the likeliest forms by B3LYP-D4 in C-PCM water, in PySCF, 2 runs (3 to 10 atoms): 17 to 378 s each on 4 vCPUs (AMD EPYC).", "vibrations by B3LYP-D4 in C-PCM water, in PySCF, 4 runs (2 to 9 atoms): 5 to 202 s each on 4 vCPUs (AMD EPYC).", "def2-TZVPD single points in PySCF, in four functionals in SMD water, and in ωB97M-V also in C-PCM and a vacuum, 10 runs (2 to 10 atoms): 5 to 310 s each on 4 vCPUs (AMD EPYC, Intel Xeon).", "a search of outer waters by a learned potential (OrbMol-v2, with a cheap continuum), 2 runs (45 to 46 atoms): 750 to 866 s each on 32 vCPUs (AMD EPYC).", "relaxation with outer waters by B3LYP-D4 in C-PCM water, in PySCF, 4 runs (45 to 46 atoms): 615 to 1,939 s each on 16 vCPUs (AMD EPYC).", "a search of outer waters by a learned potential (OrbMol-v2, with a cheap continuum), with a closed-shell stand-in for the centre, 2 runs (45 to 46 atoms): 971 to 986 s each on 32 vCPUs (AMD EPYC).", "vibrations with outer waters by B3LYP-D4 in C-PCM water, in PySCF, 4 runs (45 to 46 atoms): 1,423 to 1,732 s each on 32 vCPUs (AMD EPYC).", "def2-TZVPD single points in PySCF, in three functionals in SMD water, 2 runs (45 to 46 atoms): 956 to 1,571 s each on 16 vCPUs (AMD EPYC, Intel Xeon).", "vibrations by B3LYP-D4 in C-PCM water, in PySCF (10 atoms): 84 s on 16 vCPUs (AMD EPYC).", "relaxation by B3LYP-D4 in C-PCM water, in PySCF (2 atoms): 17 s on 4 vCPUs (AMD EPYC)."]}